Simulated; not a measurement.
{"formula": "Ca4PtBi", "space_group": "C2/c", "property": "optical response and colour of a metal", "method": {"name": "r²SCAN", "program": "dft", "known_error": "In our tests on 21 metals, its reflectance near 633 nm missed the measured one by 4 percentage points in the median, but by 19 to 28 in copper, TiN and AuAl₂, and in an earlier test by 38 in VN."}, "notes": ["The spectrum is that of independent particles, without local fields or spin–orbit coupling. The free electrons' damping isn't calculated, but taken as 0.1 eV. The transitions between bands are smeared by 0.1 eV, and their lifetimes, which would smooth peaks and dips, are left out.", "A reflectance is a flat surface's at normal incidence, and the colour is that of its mirror reflection in daylight. They and ε are means over polarisations. The film is free-standing and has that mean ε, and the sunlight is AM1.5G. The sphere is far smaller than the wavelength, and a value for a range is a mean over photon energy.", "The lowest plasmon is taken as the first energy at which ε₁ rises through zero with an ε₂ under 2, or under 5 if that zero is sharp. The strongest peak of energy loss can lie far higher. Over 8 eV ε₁ often grazes zero, so the plasmon can be many eV wide, and another zero could have counted. Its energy hasn't been tested against measurement."], "values": {"unscreened_plasma_energy_of_free_electrons_eV": 2.32, "least_unscreened_plasma_energy_over_polarisations_eV": 1.93, "polarisation_of_plasmon_and_onset": "in the direction in which the crystal conducts best", "lowest_plasmon_eV": 10.54, "interband_onset_eV": null, "reflectance_percent": {"450 nm": 36, "550 nm": 36, "633 nm": 34, "650 nm": 35}, "permittivity_at_633_nm": {"ε1": 2.3, "ε2": 7.0}, "interband_ε2": {"0.5 eV": 47, "0.75 eV": 29, "1 eV": 19, "1.25 eV": 14, "1.5 eV": 9.6, "2 eV": 7.2, "3 eV": 7.8, "5 eV": 4.9}, "colour_CIELAB": {"L*": 66, "a*": -1, "b*": -1, "C*": 2}, "sunlight_absorbed_by_an_opaque_piece_percent": 54, "daylight_through_a_10_nm_film_percent": 46, "width_of_hyperbolic_range_eV": 0.0, "absorption_of_a_small_sphere_in_water_um2_per_um3": {"400 to 700 nm": 24, "700 to 1350 nm": 11}, "mean_interband_ε2_from_800_to_2500_nm": 21}, "structure": {"cell": {"a": 9.633, "b": 13.881, "c": 6.631, "beta": 120.58}, "sites": [["Ca", "8f", 0.1137, 0.1691, 0.0836], ["Ca", "8f", 0.22, 0.4393, 0.2978], ["Pt", "4e", 0, 0.0014, 0.25], ["Bi", "4e", 0, 0.6353, 0.25]], "relaxed_in": "r²SCAN", "starting_structure": "a calculated one from the Alexandria database"}, "ground_state": {"method": "r²SCAN", "program": "dft", "energy_above_hull_meV_per_atom": 104, "magnetic_order": "none"}, "notes_on_the_results": {"notes": ["The free electrons' plasma energy is 2.32 eV (2.7 at 12° from c, 2.3 at 43° from a and 1.9 along b). The plasmon is given for light polarised in the direction in which the crystal conducts best. That polarisation's ε₁ first rises through zero at 3.45 eV, but with an ε₂ of 5.0 that is too damped to count as a plasmon. The lowest zero that is sharp, or has little loss, is the plasmon at 10.54 eV.", "Up to 8 eV, the mean ε₂ of the transitions between bands has a local peak of 8.8 at 2.5 eV. For light polarised in the direction in which the crystal conducts best, the ε₂ of the transitions between bands is already over 1 at 0.3 eV, the lowest energy that is looked at, so no onset is given. A clear window, in which it stays under 1 just above the plasmon, is looked for only where the plasmon lies under 5 eV.", "At 633 nm, by axis, ε is −1.4 + 6.3i along c, 2.5 + 7.5i along b and 5.7 + 7.1i perpendicular to the bc plane. Depending on the polarisation, the reflectance runs from 30 to 40%, a contrast of 10 points.", "Between 0.5 and 5 eV, a small sphere of it in water absorbs with its most prominent peak at 1.84 eV, where its cross-section for each volume is 21 μm² per μm³ and ε is −3.4 + 5.8i for the polarisation that absorbs most. By 5 eV that cross-section has risen further, to 77. The sphere's plasmon needs ε₁ near −3.5 and a small ε₂.", "From 1.44 eV to 3.45 eV, ε₁ is negative for one polarisation and positive for another, and that is the widest of several such stretches. But to count as hyperbolic it has to be larger in size than ε₂ in both, and no such range is 0.05 eV wide. Within that stretch it comes nearest at 1.82 eV, where ε is −3.9 + 5.9i at 8° from c and 4.4 + 6.9i nearly perpendicular to the bc plane."]}, "run_times": {"this_property": ["r²SCAN single point with independent-particle optics (12 atoms, 175 k-points, 227 bands, k·p interpolation between the k-points): 1.9 min on 16 vCPUs (Intel Xeon)."]}}